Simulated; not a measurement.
{"formula": "Zr4Ru7Si6", "space_group": "Im-3m", "property": "electric field gradients and quadrupole couplings", "method": {"name": "r²SCAN", "program": "dft", "known_error": "In our tests on 74 crystals, 83 quadrupole couplings of various elements lay typically 10% from the measured ones, and within 25% four times in five, though small ones can be far off."}, "notes": ["The gradients are for atoms at rest. Vzz is the tensor's principal value of largest size. A coupling is the size of eQVzz/h, for the isotope's tabulated quadrupole moment Q (Stone, IAEA, INDC(NDS)-0833, 2021). A site's number counts its element's sites in the structure's order."], "caution": "Some of these results are doubtful; see the notes after them.", "structure": {"cell": {"a": 8.027}, "sites": [["Zr", "8c", 0.25, 0.25, 0.25], ["Ru", "2a", 0, 0, 0], ["Ru", "12d", 0.25, 0, 0.5], ["Si", "12e", 0.3131, 0, 0]], "relaxed_in": "r²SCAN", "starting_structure": "a calculated one from the Alexandria database"}, "values": {"sites": {"Zr": {"Vzz_1e21_V_per_m2": 14.9, "asymmetry": 0.0, "isotope": "91Zr", "quadrupole_coupling_size_MHz": 63.6, "highest_NQR_line_MHz": 19.1}, "Ru1": {"Vzz_1e21_V_per_m2": 0.0}, "Ru2": {"Vzz_1e21_V_per_m2": 3.81, "asymmetry": 0.0, "Vzz_axis": "along ⟨100⟩", "isotope": "101Ru", "quadrupole_coupling_size_MHz": 42.4, "highest_NQR_line_MHz": 12.7}, "Si": {"Vzz_1e21_V_per_m2": 0.16, "asymmetry": 0.0}}}, "ground_state": {"method": "r²SCAN", "program": "dft", "energy_above_hull_meV_per_atom": 46, "magnetic_order": "none"}, "notes_on_the_results": {"notes": ["By Löwdin's projections, Ru2's d orbitals hold 7.39 electrons, and dxy + dx²−y² − (dxz + dyz)/2 − dz² is +0.23, with z along the axis of Vzz. These counts move charge from anions to cations, so they compare only between sites with like neighbours, and to about 0.03 electron. A positive imbalance makes Vzz more positive, but uneven p orbitals, which aren't counted, often outweigh it.", "At Zr and Si, a coarser mesh of k-points may change the gradient by up to a quarter, or by 0.04 × 10²¹ V/m² where it is small."]}, "run_times": {"this_property": ["r²SCAN single point with electric field gradients, 2 runs (17 atoms): 21 s (7×7×7 k-mesh) and 29 s (9×9×9 k-mesh) on 4 vCPUs (Intel Xeon).", "r²SCAN single point (17 atoms, 7×7×7 k-mesh): 27 s on 4 vCPUs (Intel Xeon).", "Together these used 5.1 vCPU-minutes."]}}